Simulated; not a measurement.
{"formula": "RbSrNbS4", "space_group": "P2_1/m", "property": "spin–orbit splittings at the band edges", "method": {"name": "r²SCAN with spin–orbit coupling", "program": "dft", "known_error": "In our tests on 11 semiconductors with no atom heavier than tellurium, r²SCAN's split-off energies were typically 5% under the measured ones (in Carrier and Wei, arXiv:cond-mat/0403409), while its gaps are usually too narrow, and its spin splittings have had only one test against measurement (Sakano et al., arXiv:1205.3005)."}, "notes": ["The bands, and so the gap, were made self-consistent with spin–orbit coupling, with no atom moved.", "The crystal has an inversion, which with time reversal keeps every level twofold, so no band's spins are split.", "Coordinates of k are in the reciprocal axes of the conventional cell.", "The remaining notes are on the crystal's structure and ground state.", "The gap in r²SCAN+rVV10 is typically 20 to 30% too narrow, by our tests."], "structure": {"cell": {"a": 6.971, "b": 6.867, "c": 8.994, "beta": 107.92}, "sites": [["Rb", "2e", 0.2214, 0.25, 0.4338], ["Sr", "2e", 0.2694, 0.25, 0.9483], ["Nb", "2e", 0.7127, 0.25, 0.8142], ["S", "2e", 0.9052, 0.25, 0.0684], ["S", "2e", 0.9108, 0.25, 0.6552], ["S", "4f", 0.502, 0.008, 0.2283]], "relaxed_in": "r²SCAN+rVV10", "starting_structure": "a calculated one from the Alexandria database"}, "values": {"r²SCAN_gap_without_the_coupling_eV": 2.45, "r²SCAN_gap_with_the_coupling_eV": 2.45, "valence_top_at": "near k = (0.33, 0, 0.17)", "conduction_bottom_at": "Γ", "valence_spin_splitting_meV": 0, "valence_spin_splitting_coefficient_α_eV_Å": 0, "conduction_spin_splitting_meV": 0, "conduction_spin_splitting_coefficient_α_eV_Å": 0}, "ground_state": {"method": "r²SCAN+rVV10", "program": "dft", "energy_above_hull_meV_per_atom": 0, "magnetic_order": "none"}, "notes_on_the_results": {"notes": ["Without the coupling, neither edge is a threefold level that lies clear of the other bands, so no split-off energy is given."]}, "run_times": {"this_property": ["r²SCAN single point, 2 runs (14 atoms): 12 s (24 k-points) and 25 s (96 k-points) on 4 vCPUs (AMD EPYC).", "r²SCAN single point with band energies (14 atoms, 24 k-points, bands at 76 k-points): 9 s on 16 vCPUs (AMD EPYC).", "r²SCAN single point with band energies (14 atoms, 24 k-points, bands at 27 k-points): 22 s on 4 vCPUs (Intel Xeon).", "r²SCAN+SOC single point with band energies (14 atoms, 24 k-points, with a search for the band edges over many further k-points): 15 s on 16 vCPUs (AMD EPYC).", "Together these used 10 vCPU-minutes."]}}